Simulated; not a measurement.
{"formula": "NaAcCoO4", "space_group": "P2_1/m", "property": "band gap", "method": {"name": "HSE06, without phonons or spin–orbit coupling, but for the values that name the coupling", "program": "dft", "known_error": "In our tests on 44 magnetic insulators of 3d metals, HSE06 missed the measured gap, mostly an edge of absorption, by 0.7 eV on average, and was usually too wide."}, "notes": ["Whether the gap is direct is judged in the zone of the magnetic cell, which is twice as large as the crystal's primitive cell and folds its bands.", "Excitations within a partly filled d shell can absorb light far below this gap.", "That is with the moments along c, and is only an estimate, since a magnet's band edges may be other states in the two methods.", "The remaining notes are on the crystal's structure and ground state.", "r²SCAN+U can choose the wrong magnetic order, or give one to a crystal that really has none."], "values": {"band_gap_eV": 3.15, "gap_type": "direct", "least_direct_gap_eV": 3.15, "band_gap_with_spin_orbit_eV": 3.14, "sizes_of_the_largest_moments_within_atomic_spheres_μB": {"Co": 3.04, "O": 0.44}}, "structure": {"cell": {"a": 6.407, "b": 5.643, "c": 7.123, "beta": 96.49}, "sites": [["Na", "2e", 0.087, 0.25, 0.1505], ["Co", "2e", 0.8216, 0.25, 0.6639], ["Ac", "2e", 0.3106, 0.25, 0.6044], ["O", "2e", 0.0473, 0.25, 0.8338], ["O", "2e", 0.9124, 0.25, 0.4356], ["O", "4f", 0.3524, 0.5031, 0.3224]], "relaxed_in": "r²SCAN+U (U = 2.3 eV on Co)", "starting_structure": "a calculated one from the Alexandria database"}, "ground_state": {"method": "r²SCAN+U", "program": "dft", "energy_above_hull_meV_per_atom": 172, "band_gap_eV": 1.91, "band_gap_with_spin_orbit_eV": 1.9, "magnetic_order": "antiferromagnetic"}, "notes_on_the_results": {"notes": ["The gap with spin–orbit coupling is HSE06's, less the 0.01 eV that the coupling takes from the gap in r²SCAN+U on this structure."]}, "run_times": {"this_property": ["HSE06 single point with band energies (28 atoms, 9 k-points, bands at 1 k-point, spin-polarised): 44 s on 32 vCPUs (Intel Xeon)."]}}